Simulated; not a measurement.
{"formula": "CoCu2Al7", "space_group": "P4/mnc", "property": "Bader charges", "method": {"name": "r²SCAN, with Bader's analysis of the density", "program": "our DFT code", "known_error": "In our tests on over 100 crystals, our DFT code's and VASP's mean charges of an element differed by 0.01 e in the median, and by about 0.3 e at most, in perchlorates, where our DFT code's match a calculation with all the electrons."}, "notes": ["Sites are numbered by element in the order of the structure's list, and are given only where an element's atoms differ by 0.05 e or more.", "A Bader charge is not an oxidation state: in a salt it's usually smaller, and in an alloy it also counts how the atoms share the space.", "Our own script averages the atoms' charges, and gives any maximum of the density on a bond between two like atoms of a non-metal or metalloid to those atoms.", "Electrons between the atoms, as in an electride, count as an atom's unless the density has a maximum there.", "The remaining notes are on the crystal's structure and ground state.", "r²SCAN puts the magnetic metals Cr, Fe and Co too low in energy beside many of their compounds, so one that has been made can seem unstable, most of all where that element is among its competing phases."], "structure": {"cell": {"a": 6.254, "c": 14.605}, "sites": [["Co", "4e", 0, 0, 0.2018], ["Cu", "8h", 0.2282, 0.409, 0], ["Al", "4e", 0, 0, 0.3683], ["Al", "8g", 0.3442, 0.8442, 0.25], ["Al", "16i", 0.0867, 0.7042, 0.0999]], "relaxed_in": "r²SCAN", "starting_structure": "a calculated one from the Materials Project"}, "values": {"mean_charges_e": {"Co": -5.0, "Cu": -1.87, "Al": 1.25}, "charges_of_unlike_sites_e": {"Al1": 1.17, "Al2": 1.12, "Al3": 1.33}, "mean_basin_volumes_Å3": {"Co": 32.9, "Cu": 19.9, "Al": 10.0}}, "ground_state": {"method": "r²SCAN", "program": "our DFT code", "energy_above_hull_meV_per_atom": 10, "magnetic_order": "none"}, "run_times": {"this_property": ["Our DFT code, r²SCAN single point with Bader charges (40 atoms, 192 k-points): 70 s on 16 vCPUs (AMD EPYC)."]}}